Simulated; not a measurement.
{"formula": "LaAu", "space_group": "Pnma", "property": "orbital make-up of the electronic states", "method": {"name": "r²SCAN, with Löwdin's projections of the states", "program": "our DFT code", "known_error": "In our tests on 61 crystals, our DFT code and VASP agreed within 0.05 eV on a centre and 1 point on a share nine times in ten, but another choice of orbitals often changes a share by 10 to 60% of itself, and typically moves a centre by 0.1 eV, or by 0.3 for an early metal's d and 0.7 for a metal's p."}, "notes": ["Our DFT code projects the states on free atoms' orbitals, made orthogonal by Löwdin's method, and our own script averages over energy, so counts and shares are approximate.", "A shell's centre is the mean energy of the middle 80% of its filled states, over all its element's atoms, and its marks are the means around their 10% and 90% points. Its count includes its share of the bonds, so a formally empty shell has one too.", "Energies are from the Fermi level, and states are counted down to −12 eV, or −17 for La 5d. A shell may have gaps between its marks, so its centre is a mean and needn't be a level. Weight in a distant band can pull a mark far out, and the centre too.", "Densities of states are of both spins, and are converged to about 5%, except beside narrow peaks and in dips. Those at the Fermi level are averaged over about 0.1 eV, so beside a steep edge they take in its tail.", "The rest of the states lies in shells that aren't named, such as most elements' outer s, or in no orbital, as between the atoms. Most metals' empty p shells aren't projected on, so their neighbours' counts and shares take in part of that weight.", "The d shell of La is wide enough to take in part of the neighbours' states, so its weight in the filled states and at the Fermi level can be too high.", "The f shell of La is empty in the free atom, so its count is mixed in from other states, and its weight in the filled states and at the Fermi level depends much on the projection.", "These states are calculated without spin–orbit coupling, which would split Au 5d."], "values": {"filled_shells": {"La 5d": {"electrons_per_atom": 2.2, "centre_eV": -2.18, "lower_mark_eV": -5.6, "upper_mark_eV": -0.2}, "La 4f": {"electrons_per_atom": 0.2, "centre_eV": -2.26, "lower_mark_eV": -5.4, "upper_mark_eV": -0.1}, "Au 5d": {"electrons_per_atom": 9.5, "centre_eV": -5.02, "lower_mark_eV": -5.7, "upper_mark_eV": -4.3}}, "states_at_the_fermi_level_per_eV_per_atom": 0.72, "mean_states_per_eV_per_atom_in_ranges_from_the_fermi_level": {"−1.5 to 0 eV": 0.64, "−0.3 to 0 eV": 0.84, "0 to 0.3 eV": 0.74, "0 to 1.5 eV": 1.21}, "shares_at_the_fermi_level_percent": {"La 5d": 66, "La 4f": 8, "Au 5d": 3, "the rest": 22}, "states_at_the_fermi_level_per_eV_per_atom_of_its_element": {"La 5d": 0.95, "La 4f": 0.12, "Au 5d": 0.05}}, "structure": {"cell": {"a": 7.648, "b": 4.872, "c": 5.929}, "sites": [["La", "4c", 0.1872, 0.25, 0.1456], ["Au", "4c", 0.0407, 0.25, 0.6506]], "relaxed_in": "r²SCAN", "starting_structure": "a calculated one from the Materials Project"}, "ground_state": {"method": "r²SCAN", "program": "our DFT code", "energy_above_hull_meV_per_atom": 0, "magnetic_order": "none"}, "notes_on_the_results": {"notes": ["Within 1.5 eV of the Fermi level the density of states, per eV and atom and averaged over about 0.1 eV, is highest (1.78) at +0.90 eV. Within 1.5 eV of the Fermi level it is lowest (0.21) at the lower end of that range."]}, "run_times": {"this_property": ["Our DFT code, r²SCAN single point with density of states (8 atoms, 210 k-points, 1,386-point k-mesh for the density of states): 24 s on 16 vCPUs (AMD EPYC)."]}}